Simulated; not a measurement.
{"formula": "Yb2NpO6", "space_group": "P4_2/mnm", "property": "electric field gradients and quadrupole couplings", "method": {"name": "r²SCAN+U (U = 1 eV on Np)", "program": "dft", "known_error": "In our tests on 74 crystals, none a known magnet or with a U, 83 quadrupole couplings lay typically 10% from the measured ones, but small ones can be far off, and in four salts with nearly degenerate d orbitals Fe's Mössbauer splittings were mostly 1.6 to 3 times too large."}, "notes": ["The gradients are for atoms at rest. Vzz is the tensor's principal value of largest size. A coupling is the size of eQVzz/h, for the isotope's tabulated quadrupole moment Q (Stone, IAEA, INDC(NDS)-0833, 2021). A site's number counts its element's sites in the structure's order.", "Spin–orbit coupling is left out, which can move the gradients at and beside Yb and Np. In our tests it moved some heavy elements' by next to nothing, and Bi's in Bi₂Se₃ by over half.", "The gradients are those of the magnetic state, whose order, uneven filling of the orbitals or slight distortion can give a site a gradient or an asymmetry that the structure's symmetry forbids. Where it makes a site's atoms differ, the largest is given. An NQR line leaves out the hyperfine field of that order, which would split it.", "The remaining notes are on the crystal's structure and ground state.", "r²SCAN binds trivalent Yb too weakly, by about 0.6 eV for each Yb atom beyond its usual error, and divalent YbCl₂ by 0.4, in our tests against measurement. It also puts Yb's filled 4f levels too high, which narrows the gap of a compound of divalent Yb or closes it.", "The ground state's moments on neptunium are the spins alone, without the orbital moments that spin–orbit coupling brings. The real moments on neptunium, and their order, may be quite different, or they may vanish.", "Beside the open 4f shell of trivalent Ce, Eu or Yb, the gap in r²SCAN+U usually opens at the 4f levels, and was 4 to 8 times too narrow in our tests on five oxides.", "With spin–orbit coupling a gap in r²SCAN+U is usually too narrow, so it needn't be nearer the real one than the gap without.", "r²SCAN+U can choose the wrong magnetic order, or give one to a crystal that really has none."], "caution": "The crystal's structure or ground state is in some doubt; see the notes after the results.", "values": {"sites": {"Yb": {"Vzz_1e21_V_per_m2": null}, "Np": {"Vzz_1e21_V_per_m2": null}, "O1": {"Vzz_1e21_V_per_m2": 3.41, "asymmetry": 0.46, "Vzz_axis": "at right angles to c (towards a neighbouring Np)", "isotope": "17O", "quadrupole_coupling_size_MHz": 2.11, "highest_NQR_line_MHz": 0.61}, "O2": {"Vzz_1e21_V_per_m2": 2.67, "asymmetry": 0.37, "Vzz_axis": "towards a neighbouring Np", "isotope": "17O", "quadrupole_coupling_size_MHz": 1.65, "highest_NQR_line_MHz": 0.484}}}, "structure": {"cell": {"a": 5.001, "c": 10.181}, "sites": [["Yb", "4e", 0, 0, 0.3342], ["Np", "2a", 0, 0, 0], ["O", "4f", 0.2953, 0.2953, 0], ["O", "8j", 0.3143, 0.3143, 0.3431]], "relaxed_in": "r²SCAN+U (U = 1 eV on Np)", "starting_structure": "a guess, made by putting other elements into another crystal's structure, and relaxing or resizing it with learned potentials"}, "ground_state": {"method": "r²SCAN+U", "program": "dft", "energy_above_hull_meV_per_atom": 6, "magnetic_order": "ferrimagnetic", "kind_of_order_is_decided_in_this_method": false}, "notes_on_the_results": {"notes": ["In 10²¹ V/m², Vzz comes out as +15.4 (asymmetry 0.22) at Yb and +49.2 (asymmetry 0.76) at Np. That isn't given as a value, since the f shell may be partly filled, and this calculation can't be relied on for which of its orbitals are filled.", "By Löwdin's projections, O1's p orbital along the axis of Vzz holds 1.52 electrons, and the two across it 1.65 each on average; O2's p orbital along the axis of Vzz holds 1.53 electrons, and the two across it 1.64 each on average. These counts move charge from anions to cations, so they compare only between sites with like neighbours, and to about 0.03 electron. In our tests an imbalance of under 0.2 electron followed the gradient poorly.", "The remaining notes are on the crystal's structure and ground state.", "The magnetic order is undecided, since the lowest states are too close to rank with confidence.", "The gap depends on the order: in r²SCAN+U and on the same k-points, another state, with opposed spins and no net moment, has a gap that is 0.07 eV wider.", "The electrons with a U may settle in several states, and this is the lowest that a search found in this cell."]}, "run_times": {"this_property": ["r²SCAN+U single point with electric field gradients (18 atoms, 144 k-points, spin-polarised): 2.9 min on 4 vCPUs (AMD EPYC).", "r²SCAN+U single point (18 atoms, 144 k-points, spin-polarised): 8.9 min on 4 vCPUs (Intel Xeon).", "Together these used 47 vCPU-minutes."]}}